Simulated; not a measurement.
{"formula": "Ag2IrF6", "space_group": "C2/m", "property": "shifts of the vibrations at Γ with pressure", "method": {"name": "harmonic modes at Γ, from force constants by displacements in r²SCAN, in cells with 1% less and more volume, with the shape and atoms relaxed, in the same magnetic order", "program": "The DFT code, with our own scripts for the modes and their slopes", "known_error": "We haven't tested a magnet's slopes against measurement, but in 14 insulators without moments, half of 62 measured slopes, all under 10 cm⁻¹ per GPa, were met within 0.4."}, "notes": ["A Grüneisen parameter is −d ln ν/d ln V, and a slope is that times the frequency over the bulk modulus, both at zero pressure and 0 K.", "A line whose frequency is imaginary or zero is given no shift.", "In our tests, two codes' Grüneisen parameters differed by up to 0.15 for lines above 170 cm⁻¹, and mostly by up to 0.4 for those from 90 to 150, and none under 90 was compared. For a line near 90 cm⁻¹ that pressure softens fast, they were −5.9 and −4.4.", "Polar modes are taken at their transverse frequencies.", "The cell's angles change too, so the axes' changes needn't add up to the volume's.", "A negative frequency is an imaginary one.", "Wavevectors q are in the reciprocal axes of the conventional cell. After ≡ comes the shortest equivalent one.", "The values leave out spin–orbit coupling.", "The remaining notes are on the crystal's structure and ground state.", "The ground state's two gaps alone don't show whether spin–orbit coupling has inverted the bands.", "The magnetic orders were compared without spin–orbit coupling, which is strong on Ir, and can change which is lowest.", "r²SCAN can choose the wrong magnetic order, or give one to a crystal that really has none."], "caution": "Some of these results are doubtful; see the notes after them.", "values": {"highest_mode_slope_cm-1_per_GPa": null, "highest_mode_gruneisen_parameter": null, "least_gruneisen_parameter_of_modes_from_50_cm-1": null, "modes": [{"frequency_cm-1": -582, "symmetry": "Bg", "allowed_in": "Raman", "gruneisen_parameter": null, "slope_cm-1_per_GPa": null, "kinetic_energy_and_motion": "F 100%; stretches Ir–F antisymmetrically"}, {"frequency_cm-1": -20, "symmetry": "Bg", "allowed_in": "Raman", "gruneisen_parameter": null, "slope_cm-1_per_GPa": null, "kinetic_energy_and_motion": "Ag 84%, F 16%"}, {"frequency_cm-1": 58, "symmetry": "Bg", "allowed_in": "Raman", "gruneisen_parameter": null, "slope_cm-1_per_GPa": null, "kinetic_energy_and_motion": "F 69%, Ag 31%; turns IrF₆ groups"}, {"frequency_cm-1": 72, "symmetry": "Ag", "allowed_in": "Raman", "gruneisen_parameter": null, "slope_cm-1_per_GPa": null, "kinetic_energy_and_motion": "F 76%, Ag 24%; turns IrF₆ groups"}, {"frequency_cm-1": 94, "symmetry": "Au", "allowed_in": "infrared", "gruneisen_parameter": null, "slope_cm-1_per_GPa": null, "kinetic_energy_and_motion": "Ag 57%, Ir 26%, F 17%"}, {"frequency_cm-1": 107, "symmetry": "Bu", "allowed_in": "infrared", "gruneisen_parameter": null, "slope_cm-1_per_GPa": null, "kinetic_energy_and_motion": "Ag 58%, Ir 23%, F 19%"}, {"frequency_cm-1": 118, "symmetry": "Bg", "allowed_in": "Raman", "gruneisen_parameter": null, "slope_cm-1_per_GPa": null, "kinetic_energy_and_motion": "Ag 62%, F 38%"}, {"frequency_cm-1": 129, "symmetry": "Ag", "allowed_in": "Raman", "gruneisen_parameter": null, "slope_cm-1_per_GPa": null, "kinetic_energy_and_motion": "Ag 74%, F 26%"}, {"frequency_cm-1": 129, "symmetry": "Bu", "allowed_in": "infrared", "gruneisen_parameter": null, "slope_cm-1_per_GPa": null, "kinetic_energy_and_motion": "Ag 54%, Ir 28%, F 18%"}, {"frequency_cm-1": 164, "symmetry": "Bg", "allowed_in": "Raman", "gruneisen_parameter": null, "slope_cm-1_per_GPa": null, "kinetic_energy_and_motion": "F 83%, Ag 17%; turns IrF₆ groups"}, {"frequency_cm-1": 191, "symmetry": "Ag", "allowed_in": "Raman", "gruneisen_parameter": null, "slope_cm-1_per_GPa": null, "kinetic_energy_and_motion": "F 99%; bends IrF₆ groups"}, {"frequency_cm-1": 203, "symmetry": "Au", "allowed_in": "infrared", "gruneisen_parameter": null, "slope_cm-1_per_GPa": null, "kinetic_energy_and_motion": "F 99%; bends IrF₆ groups"}, {"frequency_cm-1": 211, "symmetry": "Ag", "allowed_in": "Raman", "gruneisen_parameter": null, "slope_cm-1_per_GPa": null, "kinetic_energy_and_motion": "F 99%; bends IrF₆ groups"}, {"frequency_cm-1": 219, "symmetry": "Bu", "allowed_in": "infrared", "gruneisen_parameter": null, "slope_cm-1_per_GPa": null, "kinetic_energy_and_motion": "F 78%, Ir 21%; bends IrF₆ groups"}, {"frequency_cm-1": 221, "symmetry": "Bg", "allowed_in": "Raman", "gruneisen_parameter": null, "slope_cm-1_per_GPa": null, "kinetic_energy_and_motion": "F 93%; bends IrF₆ groups"}, {"frequency_cm-1": 233, "symmetry": "Au", "allowed_in": "infrared", "gruneisen_parameter": null, "slope_cm-1_per_GPa": null, "kinetic_energy_and_motion": "F 84%, Ir 16%; bends IrF₆ groups"}, {"frequency_cm-1": 248, "symmetry": "Bu", "allowed_in": "infrared", "gruneisen_parameter": null, "slope_cm-1_per_GPa": null, "kinetic_energy_and_motion": "F 88%; bends IrF₆ groups"}, {"frequency_cm-1": 279, "symmetry": "Bu", "allowed_in": "infrared", "gruneisen_parameter": null, "slope_cm-1_per_GPa": null, "kinetic_energy_and_motion": "F 91%; bends IrF₆ groups"}, {"frequency_cm-1": 281, "symmetry": "Au", "allowed_in": "infrared", "gruneisen_parameter": null, "slope_cm-1_per_GPa": null, "kinetic_energy_and_motion": "F 97%; bends IrF₆ groups"}, {"frequency_cm-1": 505, "symmetry": "Au", "allowed_in": "infrared", "gruneisen_parameter": null, "slope_cm-1_per_GPa": null, "kinetic_energy_and_motion": "F 81%, Ir 19%; stretches Ir–F antisymmetrically"}, {"frequency_cm-1": 516, "symmetry": "Bu", "allowed_in": "infrared", "gruneisen_parameter": null, "slope_cm-1_per_GPa": null, "kinetic_energy_and_motion": "F 81%, Ir 19%; stretches Ir–F antisymmetrically"}, {"frequency_cm-1": 535, "symmetry": "Bu", "allowed_in": "infrared", "gruneisen_parameter": null, "slope_cm-1_per_GPa": null, "kinetic_energy_and_motion": "F 82%, Ir 18%; stretches Ir–F antisymmetrically"}, {"frequency_cm-1": 539, "symmetry": "Ag", "allowed_in": "Raman", "gruneisen_parameter": null, "slope_cm-1_per_GPa": null, "kinetic_energy_and_motion": "F 100%; stretches Ir–F antisymmetrically"}, {"frequency_cm-1": 574, "symmetry": "Ag", "allowed_in": "Raman", "gruneisen_parameter": null, "slope_cm-1_per_GPa": null, "kinetic_energy_and_motion": "F 100%; stretches Ir–F symmetrically"}], "bulk_modulus_GPa": 58, "percent_change_of_axes_for_1_percent_of_volume": {"a": -0.06, "b": 0.22, "c": 0.82}}, "structure": {"cell": {"a": 5.83, "b": 9.37, "c": 4.873, "beta": 94.4}, "sites": [["Ag", "4g", 0, 0.3484, 0], ["Ir", "2c", 0, 0, 0.5], ["F", "4i", 0.2748, 0, 0.3023], ["F", "8j", 0.1413, 0.1484, 0.742]], "relaxed_in": "r²SCAN", "starting_structure": "a calculated one, made by putting other elements into a structure from the Materials Project or the Crystallography Open Database and relaxing it with the learned potential PET-OMat"}, "ground_state": {"method": "r²SCAN", "program": "dft", "energy_above_hull_meV_per_atom": 0, "magnetic_order": "ferromagnetic", "kind_of_order_is_decided_in_this_method": false}, "notes_on_the_results": {"notes": ["In frozen waves, with the same functional and other k-points, the mode nearest to the one at 582i cm⁻¹ lies at 556i, so that frequency is doubtful.", "An imaginary frequency means that in r²SCAN the crystal would distort along that vibration. Moving the atoms along the vibration at 582i cm⁻¹ would lower the space group to P-1.", "No shift counts as a value, since the structure is unstable as calculated.", "Its harmonic spectrum, by frozen waves, has a mode of 595i cm⁻¹ at the zone-boundary point q = (1, 0, 0) ≡ (0, 1, 0), so the crystal may distort at 0 K, and all of this is for the undistorted structure. In a magnet with a gap, an imaginary mode of over half the spectrum's highest frequency may mean that the electrons' calculated state is itself unstable, or nearly so, to another order of charges or orbitals. Its size may then be far off, and it needn't show that the real crystal distorts.", "The remaining notes are on the crystal's structure and ground state.", "The crystal's relaxation began in space group P-31m with 9 atoms in the primitive cell, and didn't keep that symmetry.", "The magnetic order is undecided, since the lowest states are too close to rank with confidence.", "The gap depends on the order: in r²SCAN and on the same k-points, another state, with opposed spins and no net moment, has a gap that is 0.10 eV wider.", "Without a U, the gap in r²SCAN of a compound with moments on an open d shell can be several times too narrow.", "Spin–orbit coupling takes the ground state's largest spin moment from 0.49 to 0.33 μB."]}, "run_times": {"this_property": ["r²SCAN relaxation in a fixed cell, 9 runs (18 atoms, 150 k-points, spin-polarised): from 16 s (1 step) to 61 s (5 steps) on 16 vCPUs (AMD EPYC), summing to 6.0 min.", "r²SCAN finite-difference Γ-point phonons with their ground state, 3 runs (18 atoms, 150 k-points, spin-polarised): 12 to 18 min each on 16 vCPUs (Intel Xeon), summing to 47 min.", "Together these used 14 vCPU-hours."]}}